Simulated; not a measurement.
{"step": "cyclo[CCHCHCHCH]* → cyclo[CCCHCHCH]* + H*", "covered_by": "Al*, 16 in the cell, or 13.8 a nm²", "face": "Al₃Sc(111)", "about": "Part of a network of reactions for the thermal atomic layer deposition of Al3Sc on itself. The slab was cut from the crystal at rev-vdW-DF2's lattice (a = 4.094 Å), and is 7.3 Å thick, with its lowest 50% of atoms held and Al and Sc outermost. In rev-vdW-DF2 it had the lowest surface energy of 9 endings of 5 low-index faces that aren't polar, each in its smallest cell, at chemical potentials midway between those of the film's equilibria with its two neighbouring solids. In rev-vdW-DF2's tests of this slab with Cl, CO and an adatom, a finer k-mesh than the energies' moved an energy of adsorption by up to 0.03 eV (2.3%), a wider cell (where the site was the same) by 0.04 eV (2.8%), and more held layers by 0.11 eV (7.6%), where the percentages are of those energies' mean size.", "method": "Plane-wave PAW DFT in our DFT code. rev-vdW-DF2 made the structures and vibrations, from starts that learned potentials proposed, and r²SCAN+rVV10, optB88-vdW and RPBE are single points on those structures. optB88-vdW is close kin to rev-vdW-DF2, so their agreement shows little. RPBE has no dispersion, so it binds large fragments too weakly, to the slab and to each other. A star marks what is adsorbed. Energies are electronic, with no zero-point energy unless they say so. PET-MAD ran with D3 dispersion. The slab is Al48Sc16, with its lowest 32 atoms held, in a cell of 1.16 nm² by 27.5 Å, with a dipole correction. Its k-mesh is 2×2 shifted for structures and 3×3 shifted for energies, which are extrapolated from a Gaussian smearing of 0.2 eV. Each energy had a search for lower electronic states. rev-vdW-DF2's also tested for a magnet, and the other methods have spin only where it found one. In a bond or a structure the slab's atoms are marked (s) and the layer's (l), and z is from the slab's highest atom under the layer alone. Atoms count as bonded within 1.22 times the sum of their covalent radii plus 0.1 Å, and hollows of different stacking aren't told apart. Wavenumbers are with the slab held still, so by the reduced mass the stretch of a bond to one of its atoms is too low, by up to about half where that atom is much the lighter. The layer is held still too, so the stretch of a heavy atom's bond to one of its light atoms can be several times too low. The layer serves as the surface. Its atoms stay near their places in the lowest arrangement found in which all touch the slab, and none of the slab's moves by over about 1.8 Å. Each energy is taken against that layer alone. Whatever the equation names is added to the whole layer. Whether such a layer would form, or last at a process's temperature, isn't tested here. Each reactant and product is at its lowest found, in a cell of its own with the whole layer.", "the_layer_alone_in_rev-vdW-DF2": {"copies_by_their_bonds": {"Al to 2 Al and 1 Sc": 12, "Al to 3 Al": 4}, "contacts_of_bonding_length_between_copies": {"Al–Al": 48}}, "search": "The learned potential PET-MAD began 18 scans and 40 guesses with the bonds half made, and refined the lowest. DFT tried 3 of its lowest paths, and a lower one may exist. Moves between sites are taken to be faster than the step.", "known_errors": ["Against 15 barriers of small molecules on Ru, Rh, Ir and NiAl, derived from measurements (three are those of functionals that match molecular beams, one of them RPBE), the mean absolute error was 0.41 eV (46% of the mean size) in rev-vdW-DF2, 0.50 (55%) in r²SCAN+rVV10, 0.35 (39%) in optB88-vdW and 0.16 (18%) in RPBE. On average rev-vdW-DF2 put the 7 from the gas 0.56 eV (77%) too low, the 5 splittings on the surface 0.29 eV (31%) too low and the 3 recombinations 0.28 eV (22%) too high. In rev-vdW-DF2, 29 differences between them of over 0.2 eV (0.87 on average) were 58% off, and 86% had the right sign. So rev-vdW-DF2 missed our pass mark (0.2 eV and 25%, with differences under 50% off and 85% right in sign). RPBE met it. Trends between faces are barely tested. No measured case had a halogen, a precursor or a large ligand, or was on Mo or a silicide.", "That check is of clean faces. Among spectators only two values were checked, water's binding among O on Ru and CO's barrier to burning among O on Rh (with 0.44 of a layer, against the measured 0.5), and the mean absolute error was 0.18 eV (20% of the mean size) in rev-vdW-DF2, 0.33 (37%) in r²SCAN+rVV10, 0.18 (21%) in optB88-vdW and 0.27 (30%) in RPBE. These are too few for a pass.", "A lower arrangement may exist. A fragment that is no step's reactant has seldom had such a start.", "Of 161 random states and tops on covered faces, a search twice as long from another seed found one lower by over 0.1 eV for 29 (18%), by 1.12 eV at most, and only a higher one for 25. It found one for 1 of the 2 that had none.", "In 14 random cases with no spin in the narrower cells, VASP's r²SCAN+rVV10 gave the saddles' heights over their two ends within 0.008 eV of this program's on average (1.0% of their mean size), and 0.04 eV at worst."], "outcome": "The top is a saddle that was converged on DFT's forces, with a negative curvature along its mode. DFT relaxations from its two sides gave the structures before and after it. Those could stop at 0.05 eV/Å, so either may be a shelf and no true minimum.", "top_above_the_reactants_eV": {"covered": {"rev-vdW-DF2": 1.04, "r²SCAN+rVV10": 1.04, "optB88-vdW": 1.01, "RPBE": 1.07, "range": "0.06 eV, 6% of their mean size (0.03 eV without RPBE)"}, "clean": {"rev-vdW-DF2": 1.28, "r²SCAN+rVV10": 1.32, "optB88-vdW": 1.3, "RPBE": 1.38}}, "top_above_the_products_eV": {"covered": {"rev-vdW-DF2": 0.79, "r²SCAN+rVV10": 0.84, "optB88-vdW": 0.84, "RPBE": 0.72, "range": "0.12 eV, 15% of their mean size (0.05 eV without RPBE)"}, "clean": {"rev-vdW-DF2": 1.4, "r²SCAN+rVV10": 1.47, "optB88-vdW": 1.46, "RPBE": 1.35}}, "reaction_energy_eV": {"covered": {"rev-vdW-DF2": 0.25, "r²SCAN+rVV10": 0.2, "optB88-vdW": 0.17, "RPBE": 0.35, "range": "0.18 eV, 74% of their mean size (0.08 eV without RPBE)", "signs": "agree"}, "clean": {"rev-vdW-DF2": -0.12, "r²SCAN+rVV10": -0.16, "optB88-vdW": -0.16, "RPBE": 0.02}}, "rise_of_the_top_from_the_clean_face_eV": {"rev-vdW-DF2": 0.39, "r²SCAN+rVV10": 0.41, "optB88-vdW": 0.27, "RPBE": 0.2, "range": "0.21 eV, 66% of their mean size (0.14 eV without RPBE)", "signs": "agree"}, "rates": {"about": "By transition-state theory, at kT/h over the highest in free energy of the top and the two sides, with no tunnelling, diffusion or count of equivalent paths. Where two fragments meet, a constant is per site, and is to be multiplied by both coverages. The adsorbate's atoms vibrate harmonically on a rigid slab, with imaginary modes and those under 50 cm⁻¹ raised to that, which understates the entropy of what is loosely bound. They leave out the layer's own vibrations and the entropy of its arrangements.", "°C": [200, 300, 400], "forward": {"rev-vdW-DF2_zero_point_change_to_the_top_eV": -0.2, "rev-vdW-DF2_prefactor_over_the_top_at_300_°C_per_s": "9.4e+12", "log10_rate_constant_per_s": {"rev-vdW-DF2": [4.0, 5.6, 6.8], "r²SCAN+rVV10": [3.9, 5.6, 6.7], "optB88-vdW": [4.3, 5.9, 7.0], "RPBE": [3.7, 5.4, 6.6], "range": [0.6, 0.5, 0.4], "range_without_RPBE": [0.4, 0.3, 0.3]}}, "backward": {"rev-vdW-DF2_zero_point_change_to_the_top_eV": -0.04, "rev-vdW-DF2_prefactor_over_the_top_at_300_°C_per_s": "2.0e+13", "log10_rate_constant_per_s": {"rev-vdW-DF2": [5.3, 6.8, 7.8], "r²SCAN+rVV10": [4.7, 6.3, 7.3], "optB88-vdW": [4.7, 6.3, 7.4], "RPBE": [6.1, 7.4, 8.3], "range": [1.4, 1.1, 1.0], "range_without_RPBE": [0.6, 0.5, 0.5]}}}, "in_rev-vdW-DF2": {"apart": {"cyclo[CCHCHCHCH]*": "C to 1 Al (×3)", "cyclo[CCCHCHCH]*": "C to 2 Al (×2); C to 1 Al (×3)", "H*": "H to 3 Al"}, "along_the_path": {"before": {"eV_against_the_top_on_the_structures_mesh": -1.01, "parting_C2–H3_Å": 1.1, "bonded": "C to 1 Al (×3)"}, "top": {"eV_against_the_top_on_the_structures_mesh": 0.0, "parting_C2–H3_Å": 1.61, "bonded": "C to 2 Al; C to 1 Al; H to 1 Al"}, "after": {"eV_against_the_top_on_the_structures_mesh": -0.91, "parting_C2–H3_Å": 3.66, "bonded": "C to 2 Al (×2); H to 2 Al"}}, "at_the_top": {"bonds_to_the_slab_Å": {"C1–Al(l)": [2.03, 2.05], "C2–Al(l)": [1.98], "H3–Al(l)": [1.8]}, "own_bonds_Å": {"C1–C2": 1.5, "C2–C4": 1.41, "C4–H5": 1.09, "C4–C6": 1.41, "C6–H7": 1.09, "C1–C8": 1.45, "C6–C8": 1.4, "C8–H9": 1.09}, "bader_charge_e": -2.36, "bader_charges_e": {"C1": -1.17, "C2": -0.69, "H3": -0.43, "C4": -0.04, "H5": 0.03, "C6": -0.04, "H7": 0.03, "C8": -0.07, "H9": 0.02}, "work_function_eV": {"the_layer_alone": 4.29, "with_it": 4.22}, "wavenumbers_cm-1": "959i 76 136 194 220 258 342 554 603 681 731 799 812 835 885 901 978 1048 1080 1088 1183 1285 1377 1421 3084 3094 3119", "structure_Å": "C1 0.00 0.00 3.73; C2 -1.36 0.58 3.95; H3 -2.35 -0.63 3.57; C4 -1.50 0.77 5.35; H5 -2.39 1.16 5.84; C6 -0.33 0.32 6.00; H7 -0.16 0.35 7.08; C8 0.57 -0.15 5.05; H9 1.56 -0.56 5.26; Al(l) -0.31 -1.63 2.56; Al(l) 1.03 1.19 2.41; Al(l) -2.20 1.45 2.38; Al(l) -3.38 -1.54 2.41"}}, "doubts": ["Some of these results are doubtful; see the notes after them."], "notes_on_the_results": {"doubts": ["cyclo[CCCHCHCH]* moves an atom of the slab or the layer by 1.08 Å, so it doesn't simply lie on the face as that was cut.", "In rev-vdW-DF2 1 of 5 starts of cyclo[CCCHCHCH]* didn't stay as they were. The lowest of those moved an atom of the surface by 1.8 Å, 0.00 eV above the given state."]}, "run_times": ["a search for a fragment's layers with the learned potential PET-MAD (84 atoms): 1,716 s on 16 vCPUs (AMD EPYC).", "anneals by molecular dynamics, and relaxations with a learned potential, and not DFT (80 atoms): 52 s on one shared H100.", "relaxations with a learned potential, and not DFT (80 atoms): 1 s on one shared H100.", "rev-vdW-DF2 relaxation of a slab in our DFT code, 4 runs (80 atoms): 30 to 53 s each on 16 vCPUs (AMD EPYC).", "rev-vdW-DF2 single point on a slab in our DFT code, with a search for lower electronic states, 4 runs (80 to 89 atoms): 17 to 677 s each on 16 vCPUs (AMD EPYC, Intel Xeon).", "a search for a fragment's poses with the learned potential PET-MAD (89 atoms): 690 s on 16 vCPUs (AMD EPYC).", "a search for a step's saddles with the learned potential PET-MAD (89 atoms): 2,956 s on 16 vCPUs (Intel Xeon).", "rev-vdW-DF2 search for a saddle and its ends in our DFT code, with the learned potential PET-MAD choosing the steps (89 atoms): 1,540 s on 16 vCPUs (Intel Xeon).", "r²SCAN+rVV10 single point on a slab in our DFT code, with a search for lower electronic states, 2 runs (80 to 89 atoms): 106 to 192 s each on 16 vCPUs (AMD EPYC, Intel Xeon).", "optB88-vdW single point on a slab in our DFT code, with a search for lower electronic states, 2 runs (80 to 89 atoms): 52 to 84 s each on 16 vCPUs (Intel Xeon).", "RPBE single point on a slab in our DFT code, with a search for lower electronic states, 2 runs (80 to 89 atoms): 34 to 62 s each on 16 vCPUs (Intel Xeon).", "rev-vdW-DF2 force constants of an adsorbate by finite differences in our DFT code, 2 runs (89 atoms): 319 to 1,095 s each on 16 vCPUs (Intel Xeon)."]}